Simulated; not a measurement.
{"formula": "SiC", "crystal": "4H-SiC", "space_group": "P6_3mc", "property": "how much a point defect lowers the lattice thermal conductivity", "of": {"defect": "Sn on C's site", "site": "2b (0.3333, 0.6667, 0.4381)", "charge": 0, "unpaired_electrons": 0, "guest's_distance_from_that_site_in_r²SCAN_Å": 0.01, "masses_amu": {"Sn": 118.7, "C": 12.0}, "1e20_per_cm3_as_percent_of_the_atoms": 0.1}, "series": ["Defects on C's site in 4H-SiC, at a charge of 0, as scatterers of heat", "Sn on C's site in 4H-SiC, at each charge, as a scatterer of heat", "Sn on C's site in different crystals, at a charge of 0, as a scatterer of heat"], "method": {"programs": "VASP 6.6.1 for the forces, phono3py 4.13 for three-phonon scattering and the Boltzmann equation, FourPhonon 1.3 for four-phonon scattering, and our own scripts for the sum over the three lowest branches, isotope scattering (by Tamura's formula), relaxations, force constants and T-matrix", "steps": ["The defect's spin and starting structure were taken from a separate search of ours in VASP, among several structures. By that search's energies in r²SCAN, set against HSE06's band edges, this is its stable charge for Fermi levels from 1.1 to 3.14 eV above the valence-band top, in a gap of 3.14 eV.", "It was relaxed in r²SCAN in supercells of 72 and 256 sites, and from r²SCAN's structure in HSE06 and in PBEsol in 72, each at that method's own lattice constants. Since one k-point can distort a defect in the small supercell, r²SCAN relaxed it there with 3 symmetric ones, and the force that one alone then leaves was taken out of the other two methods' relaxations. Its distances and stretching constants are given for the large supercell in r²SCAN, and for the small one in the other two.", "In each of those, force constants were calculated for the guest and its first neighbours, and for any far-moved or spin-bearing atoms and their neighbours, by moves of ±0.02 Å, with symmetry used for equivalent atoms. HSE06 and PBEsol take the change from the small supercell to the large one from r²SCAN. Further out, to about 8 Å, the change in the force constants comes from the defect's strain and the pure crystal's third-order constants.", "Each phonon's rate of scattering is the T-matrix's, which holds to all orders for one defect in an endless crystal (after Mingo and others, 2010). It's averaged over the defect's orientations, multiplied by the concentration, and added to the phonon's other rates. A rate that is given for a frequency is a weighted mean over the phonons within about 12% of it, each scaled to it as the fourth power (or within about 20% and as the square, for the pure crystal's). So near a sharp resonance it can be far from the rate at that very frequency. Mass and bonds interfere, so their separate parts don't add up to the whole. A resonance here is a frequency at which one scattering channel's phase shift rises through an odd multiple of π/2, where that channel scatters as strongly as it can. It may be sharp or very broad, and is counted only if the shift goes on by at least 0.1π before it falls back. The shifts are found with the crystal's spectrum smoothed over about 0.2% of its highest frequency, so a resonance that needs a sharper feature of that spectrum, such as a flat band's edge, isn't counted. In 200 tests on coarser grids of frequencies and wavevectors, 96% gave the same result within 3%. In the others the lowest resonance moved by up to 60%, or was found on only one grid.", "The pure crystal was relaxed in each method, at 0 K and with no thermal expansion. HSE06's was relaxed in r²SCAN with the hybrid's change in the forces and stress added, as found in a supercell of 72 atoms.", "Its harmonic force constants come from moving each atom by ±0.02 Å, in r²SCAN in a supercell of 256 atoms. HSE06's and PBEsol's are those, plus the method's own difference from r²SCAN in 72 atoms. Each supercell has one k-point, away from Γ, and a cutoff of 420 eV. The dipoles' long-range part has VASP's Born charges in PBEsol, and the electronic permittivity in r²SCAN from our DFT code. It's multiplied by 1.02 in HSE06 and 0.92 in PBEsol, as fitted to their distant force constants.", "Its third- and fourth-order constants were fitted to the forces in small, randomly shaken supercells, in r²SCAN and in PBEsol. HSE06 has no fit of its own. It takes r²SCAN's, with the third order multiplied by 1.03, the ratio of the two methods' cubic forces in one shaken supercell.", "The conductivity is the lattice's alone, with three-phonon, four-phonon and natural isotope scattering, and is a mean over directions unless one is named. Relaxation times were summed over a mesh of 3,703 wavevectors, except in the three lowest branches, which our own script summed over 6,000 distinct ones that crowd towards Γ. There the three- and four-phonon rates are interpolated, with the three-phonon ones near Γ calculated on meshes two and four times as fine. For longer waves than were calculated, both are taken to fall as the square of the frequency. What the full solution of the Boltzmann equation adds to the relaxation times' result was taken from a mesh of 1,125 wavevectors, and the tunnelling between branches was added."], "known_error": "This method missed our pass mark against measurements at 300 K. For 11 impurities that give few free carriers, r²SCAN's added thermal resistivity is typically off by a factor of 1.6, either way, where the mark was 1.5. The worst three are off by 2.5 to 3, and the conductivity itself typically by 22%. Of 21 pairs of their samples that differ clearly, 15 are in the right order. A twelfth impurity gave no result. The change in the force constants is cut off beyond the nearest atoms, in every method alike. Against r²SCAN's own forces for a frozen sound wave, on ten dopants, that put the bonds' part of the scattering off by about 10% in the middle of the acoustic band, and by a typical factor of 1.5 (2.7 at worst) at the lowest frequencies tested, either way. Against published calculations of 12 defects, r²SCAN's added resistivity is within 40% for nine. For three shallow dopants it's about two to four times smaller than theirs, which we haven't explained."}, "results": {"r²SCAN": {"mean_conductivity_at_300_K_W_per_m_K": {"pure": 412, "1e17 per cm³": 406, "1e18 per cm³": 375, "1e19 per cm³": 286, "1e20 per cm³": 134, "1e21 per cm³": 39.5}, "defects_per_cm3_that_lower_it_by": {"a tenth": 1.2e+18, "half": 3.4e+19}, "with_1e20_defects_per_cm3": {"fall_at_300_K_percent": 67, "added_thermal_resistivity_at_300_K_m_K_per_kW": 5.0, "conductivity_at_300_K_with_part_of_the_scattering_W_per_m_K": {"the change of mass alone": 146, "the change of the bonds alone": 256}, "other_conductivities_W_per_m_K": {"across c, at 300 K": {"pure": 438, "with_defects": 138}, "along c, at 300 K": {"pure": 360, "with_defects": 127}, "at 200 K": {"pure": 898, "with_defects": 194}, "at 400 K": {"pure": 260, "with_defects": 106}, "at 600 K": {"pure": 150, "with_defects": 77.1}, "with boundaries that limit free paths to 20 nm, at 300 K": {"pure": 32.1, "with_defects": 23.8}, "with boundaries that limit free paths to 100 nm, at 300 K": {"pure": 93.8, "with_defects": 48.3}, "with boundaries that limit free paths to 1000 nm, at 300 K": {"pure": 233, "with_defects": 76.0}}, "below_which_half_of_the_heat_is_carried_by_relaxation_times_at_300_K": {"frequency_THz": {"pure": 5.1}, "free_path_nm": {"pure": 700}}, "mean_scattering_rates_of_phonons_at_300_K_per_ns": {"2 THz": {"by_the_defects": 2.0, "by_their_mass_alone": 1.3, "by_their_bonds_alone": 0.12, "in_the_pure_crystal": 1.9}, "3 THz": {"by_the_defects": 28, "by_their_mass_alone": 11, "by_their_bonds_alone": 0.64, "in_the_pure_crystal": 6.6}, "4 THz": {"by_the_defects": 730, "by_their_mass_alone": 78, "by_their_bonds_alone": 2.2, "in_the_pure_crystal": 6.6}, "6 THz": {"by_the_defects": 70, "by_their_mass_alone": 310, "by_their_bonds_alone": 19, "in_the_pure_crystal": 22}, "8 THz": {"by_the_defects": 120, "by_their_mass_alone": 79, "by_their_bonds_alone": 190, "in_the_pure_crystal": 30}, "12 THz": {"by_the_defects": 120, "by_their_mass_alone": 76, "by_their_bonds_alone": 100, "in_the_pure_crystal": 100}}}, "lowest_resonance": {"frequency_THz": 4.1}, "the_guest's_neighbours": [{"to": "3 Si", "distance_Å": 2.27, "stretching_constant_eV_per_Å2": 18.6}, {"to": "1 Si", "distance_Å": 2.29, "stretching_constant_eV_per_Å2": 17.2}], "C's_neighbours_in_the_pure_crystal": [{"to": "3 Si", "distance_Å": 1.88, "stretching_constant_eV_per_Å2": 10.3}, {"to": "1 Si", "distance_Å": 1.89, "stretching_constant_eV_per_Å2": 9.6}], "principal_stiffnesses_against_moving_that_atom_alone_eV_per_Å2": {"Sn": [27.4, 28.4, 28.4], "C in the pure crystal": [25.0, 25.5, 25.5]}}, "HSE06": {"mean_conductivity_at_300_K_W_per_m_K": {"pure": 454, "1e17 per cm³": 447, "1e18 per cm³": 410, "1e19 per cm³": 306, "1e20 per cm³": 139, "1e21 per cm³": 40.5}, "defects_per_cm3_that_lower_it_by": {"a tenth": 1e+18, "half": 3e+19}, "with_1e20_defects_per_cm3": {"fall_at_300_K_percent": 69, "added_thermal_resistivity_at_300_K_m_K_per_kW": 5.0, "conductivity_at_300_K_with_part_of_the_scattering_W_per_m_K": {"the change of mass alone": 153, "the change of the bonds alone": 268}, "other_conductivities_W_per_m_K": {"across c, at 300 K": {"pure": 482, "with_defects": 143}, "along c, at 300 K": {"pure": 396, "with_defects": 132}, "at 200 K": {"pure": 973, "with_defects": 198}, "at 400 K": {"pure": 287, "with_defects": 111}, "at 600 K": {"pure": 165, "with_defects": 81.3}, "with boundaries that limit free paths to 20 nm, at 300 K": {"pure": 33.0, "with_defects": 24.3}, "with boundaries that limit free paths to 100 nm, at 300 K": {"pure": 98.2, "with_defects": 49.6}, "with boundaries that limit free paths to 1000 nm, at 300 K": {"pure": 251, "with_defects": 78.0}}, "below_which_half_of_the_heat_is_carried_by_relaxation_times_at_300_K": {"frequency_THz": {"pure": 5.1}, "free_path_nm": {"pure": 820}}, "mean_scattering_rates_of_phonons_at_300_K_per_ns": {"2 THz": {"by_the_defects": 2.0, "by_their_mass_alone": 1.3, "by_their_bonds_alone": 0.14, "in_the_pure_crystal": 1.8}, "3 THz": {"by_the_defects": 31, "by_their_mass_alone": 11, "by_their_bonds_alone": 0.72, "in_the_pure_crystal": 6.0}, "4 THz": {"by_the_defects": 770, "by_their_mass_alone": 77, "by_their_bonds_alone": 2.5, "in_the_pure_crystal": 5.9}, "6 THz": {"by_the_defects": 68, "by_their_mass_alone": 300, "by_their_bonds_alone": 23, "in_the_pure_crystal": 20}, "8 THz": {"by_the_defects": 130, "by_their_mass_alone": 79, "by_their_bonds_alone": 200, "in_the_pure_crystal": 30}, "12 THz": {"by_the_defects": 120, "by_their_mass_alone": 75, "by_their_bonds_alone": 100, "in_the_pure_crystal": 91}}}, "lowest_resonance": {"frequency_THz": 4.0}, "the_guest's_neighbours": [{"to": "3 Si", "distance_Å": 2.26, "stretching_constant_eV_per_Å2": 19.7}, {"to": "1 Si", "distance_Å": 2.28, "stretching_constant_eV_per_Å2": 17.8}], "C's_neighbours_in_the_pure_crystal": [{"to": "3 Si", "distance_Å": 1.88, "stretching_constant_eV_per_Å2": 10.8}, {"to": "1 Si", "distance_Å": 1.89, "stretching_constant_eV_per_Å2": 10.1}], "principal_stiffnesses_against_moving_that_atom_alone_eV_per_Å2": {"Sn": [27.4, 28.3, 28.3], "C in the pure crystal": [25.8, 26.3, 26.3]}}, "PBEsol": {"mean_conductivity_at_300_K_W_per_m_K": {"pure": 415, "1e17 per cm³": 408, "1e18 per cm³": 375, "1e19 per cm³": 281, "1e20 per cm³": 129, "1e21 per cm³": 38.0}, "defects_per_cm3_that_lower_it_by": {"a tenth": 1.1e+18, "half": 3.1e+19}, "with_1e20_defects_per_cm3": {"fall_at_300_K_percent": 69, "added_thermal_resistivity_at_300_K_m_K_per_kW": 5.3, "conductivity_at_300_K_with_part_of_the_scattering_W_per_m_K": {"the change of mass alone": 141, "the change of the bonds alone": 245}, "other_conductivities_W_per_m_K": {"across c, at 300 K": {"pure": 440, "with_defects": 133}, "along c, at 300 K": {"pure": 363, "with_defects": 122}, "at 200 K": {"pure": 888, "with_defects": 183}, "at 400 K": {"pure": 262, "with_defects": 103}, "at 600 K": {"pure": 151, "with_defects": 75.0}, "with boundaries that limit free paths to 20 nm, at 300 K": {"pure": 31.6, "with_defects": 23.4}, "with boundaries that limit free paths to 100 nm, at 300 K": {"pure": 92.0, "with_defects": 47.5}, "with boundaries that limit free paths to 1000 nm, at 300 K": {"pure": 230, "with_defects": 74.4}}, "below_which_half_of_the_heat_is_carried_by_relaxation_times_at_300_K": {"frequency_THz": {"pure": 4.9}, "free_path_nm": {"pure": 850}}, "mean_scattering_rates_of_phonons_at_300_K_per_ns": {"2 THz": {"by_the_defects": 2.6, "by_their_mass_alone": 1.6, "by_their_bonds_alone": 0.16, "in_the_pure_crystal": 2.2}, "3 THz": {"by_the_defects": 61, "by_their_mass_alone": 13, "by_their_bonds_alone": 0.85, "in_the_pure_crystal": 6.0}, "4 THz": {"by_the_defects": 550, "by_their_mass_alone": 110, "by_their_bonds_alone": 3.1, "in_the_pure_crystal": 5.8}, "6 THz": {"by_the_defects": 58, "by_their_mass_alone": 220, "by_their_bonds_alone": 42, "in_the_pure_crystal": 23}, "8 THz": {"by_the_defects": 140, "by_their_mass_alone": 70, "by_their_bonds_alone": 170, "in_the_pure_crystal": 35}, "12 THz": {"by_the_defects": 120, "by_their_mass_alone": 83, "by_their_bonds_alone": 99, "in_the_pure_crystal": 100}}}, "lowest_resonance": {"frequency_THz": 3.7}, "the_guest's_neighbours": [{"to": "3 Si", "distance_Å": 2.27, "stretching_constant_eV_per_Å2": 17.9}, {"to": "1 Si", "distance_Å": 2.29, "stretching_constant_eV_per_Å2": 16.2}], "C's_neighbours_in_the_pure_crystal": [{"to": "3 Si", "distance_Å": 1.88, "stretching_constant_eV_per_Å2": 10.4}, {"to": "1 Si", "distance_Å": 1.9, "stretching_constant_eV_per_Å2": 9.7}], "principal_stiffnesses_against_moving_that_atom_alone_eV_per_Å2": {"Sn": [24.8, 25.7, 25.7], "C in the pure crystal": [23.9, 24.5, 24.5]}}}, "agreement": "At 300 K, 1e20 of these defects per cm³ lower the mean conductivity by 67% in r²SCAN, 69% in HSE06 and 69% in PBEsol. So the methods agree closely on the added resistivity, whose largest value is 1.07 times the smallest. Beside that of the C that it replaces, the guest's mean stiffness is 11% higher in r²SCAN, 7% higher in HSE06 and 5% higher in PBEsol. In every method the change of mass alone scatters more than that of the bonds. The lowest resonance is at 4.1 THz in r²SCAN, 4.0 THz in HSE06 and 3.7 THz in PBEsol.", "structure": {"host": {"cell_in_Å": {"r²SCAN": {"a": 3.076, "c": 10.071}, "HSE06": {"a": 3.069, "c": 10.048}, "PBEsol": {"a": 3.079, "c": 10.08}}, "sites_in_r²SCAN": [["Si", "2a", 0.0, 0.0, 0.0], ["Si", "2b", 0.3333, 0.6667, 0.25], ["C", "2a", 0.0, 0.0, 0.1874], ["C", "2b", 0.3333, 0.6667, 0.4381]], "starting_structure": "a calculated one from the Alexandria database"}, "the_guest's_place_in_r²SCAN_as_fractions_of_the_cell": [0.333, 0.667, 0.437], "nearby_atoms_in_r²SCAN_in_Å_from_the_guest_with_x_along_a_and_y_in_the_plane_of_a_and_b": [["Sn", 0.0, 0.0, 0.0], ["Si", 0.0, -2.13, 0.78], ["Si", -1.85, 1.07, 0.78], ["Si", 1.85, 1.07, 0.78], ["Si", 0.0, 0.0, -2.29], ["C", -1.59, 2.75, 0.01], ["C", 1.59, -2.75, 0.01], ["C", -3.17, 0.01, 0.01], ["C", -1.58, -2.75, 0.01], ["C", 3.18, 0.01, 0.01], ["C", 1.59, 2.75, 0.01], ["C", 0.0, -1.84, -2.62], ["C", -1.59, 0.92, -2.62], ["C", 1.59, 0.92, -2.62], ["C", 0.0, -1.84, 2.63], ["C", -1.59, 0.92, 2.63], ["C", 1.59, 0.92, 2.63]]}, "notes": {"on all the methods": ["These values are for this defect alone, spread at random, with no clusters or precipitates. The higher concentrations may be far more than the crystal can dissolve.", "Spin–orbit coupling is left out.", "In r²SCAN, the added resistivity at 1e20 per cm³ changes by 4.2% without the finest mesh of wavevectors, by relaxation times.", "In the small supercell, one k-point leaves a force of up to 0.14 eV/Å in r²SCAN on the structure that was relaxed with several. So the defect feels its periodic images strongly there, and the other methods' differences from r²SCAN are less sure.", "The pure crystal's own force constants and scattering rates were calculated once beforehand, in 392 core-hours, which the runs below leave out."]}, "run_times": ["r²SCAN relaxation in VASP, 2 runs (72 to 256 atoms): 400 to 1,332 s each on 32 vCPUs (AMD EPYC).", "r²SCAN relaxation in VASP (72 atoms): 75 s on 16 vCPUs (AMD EPYC).", "r²SCAN force constants in VASP (72 atoms): 1,314 s on 16 vCPUs (AMD EPYC).", "the change in the force constants, and the supercell's stability, 4 runs: 1 to 2 s each on 4 vCPUs (AMD EPYC, Intel Xeon).", "r²SCAN force constants in VASP, 6 runs (256 atoms): 1,289 to 2,256 s each on 32 vCPUs (AMD EPYC, Intel Xeon).", "the T-matrix, and the Boltzmann equation in phono3py, 3 runs: 254 to 393 s each on 16 vCPUs (AMD EPYC, Intel Xeon).", "the scattering's phase shifts, for any resonances, 3 runs: 75 to 87 s each on 16 vCPUs (AMD EPYC, Intel Xeon).", "HSE06 relaxation in VASP (72 atoms): 306 s on 16 vCPUs (Intel Xeon).", "HSE06 force constants in VASP, 2 runs (72 atoms): 699 to 2,252 s each on 16 vCPUs (AMD EPYC).", "PBEsol relaxation in VASP (72 atoms): 51 s on 16 vCPUs (Intel Xeon).", "PBEsol force constants in VASP (72 atoms): 691 s on 16 vCPUs (AMD EPYC)."]}